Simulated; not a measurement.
{"formula": "La12MgCo6", "space_group": "Im-3", "property": "magnetic ground state among collinear orders", "method": {"name": "r²SCAN", "program": "dft", "known_error": "On metals of V to Ni other than oxides and halides in our tests, it told rightly whether a magnet has a net moment or is an antiferromagnet in 82 of 96, made strong magnets' net moments 14% too large on average, and gave moments to 13 of 22 that have no magnetic order. Its competing phases and elements may have used any of our builds. Put on one zero, their energies agreed within 0.13 meV per atom in nine of ten, but about one magnetic run in fifty ended in another state."}, "notes": ["The moments are spins alone, and a site's is that within a sphere whose radius is about 0.4 of its atom's shortest bond.", "Moments that are too large can reverse the polarisation's sign, as they do in iron.", "r²SCAN puts the magnetic metals Cr, Fe and Co too low in energy beside many of their compounds, so one that has been made can seem unstable, most of all where that element is among its competing phases.", "In our tests r²SCAN made most magnetic metals' net moments too large, a few by over half. A weak moment can be several times too large, and even a large one may not be real."], "caution": "Some of these results are doubtful; see the notes after them.", "values": {"magnetic_order": "ferrimagnetic", "kind_of_order_is_decided_in_this_method": true, "net_moment_μB_per_formula_unit": 0.74, "magnetisation_T": 0.016, "site_moments_μB": {"La": [0.0, -0.07], "Co": [0.89, -0.99]}, "spin_polarisation_at_fermi_level_percent": -1, "list_of_orders": [{"order": "the ground state's order (spins opposed in 2/3 of the Co–Co pairs at 4.14 Å and 2/3 at 6.58 Å)", "energy_meV_per_magnetic_atom": -14.3}, {"order": "spins opposed in 1/3 of the Co–Co pairs at 4.14 Å and 2/3 at 6.58 Å", "energy_meV_per_magnetic_atom": -8.2}, {"order": "spins opposed in all of the Co–Co pairs at 4.14 Å and half at 6.58 Å (0.8 μB on only 2/3 of the Co)", "energy_meV_per_magnetic_atom": -4.9}, {"order": "spins opposed in all of the Co–Co pairs at 4.14 Å and none at 6.58 Å", "energy_meV_per_magnetic_atom": -3.4}, {"order": "parallel spins (0.7 μB on Co)", "energy_meV_per_magnetic_atom": 0}]}, "structure": {"cell": {"a": 10.241}, "sites": [["La", "24g", 0, 0.1939, 0.3125], ["Mg", "2a", 0, 0, 0], ["Co", "12e", 0.1101, 0, 0.5]], "relaxed_in": "r²SCAN", "starting_structure": "a calculated one from the Alexandria database"}, "ground_state": {"method": "r²SCAN", "program": "dft", "energy_above_hull_meV_per_atom": 52}, "notes_on_the_results": {"notes": ["By their coarse meshes of k-points, the list's energies can be several meV off.", "The polarisation is averaged over about 0.1 eV, and is negative since it favours the minority spin.", "Spins are parallel out to 2.26 Å, and opposed in 2/3 of the Co–Co pairs at 4.15 Å.", "This is the lowest state found from 11 collinear starts. The list's distances and energies, per Co, are from rougher runs with fewer k-points, on the structure relaxed from parallel spins. With the two compared states relaxed and with the full k-points, this state lies 17.9 meV per Co below parallel spins. The list leaves out the state without moments, which lies at +14.8.", "By our own fit to the orders' energies, the couplings compete. So a non-collinear order, which this search leaves out, is likely to be lower.", "In its magnetic order, a distortion strains the crystal by up to 0.2% and shifts atoms by up to 0.01 Å, which is averaged out in the structure that is given."]}}